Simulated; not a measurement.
{"material": "amorphous SiO₂/largely crystalline HfO₂ with an oxide layer of Sc, at 10.9×10¹⁴ cations/cm²", "family": "thinner and thicker dipole layers between amorphous silica and largely crystalline hafnia", "design": {"dopant": "Sc", "codopant": null, "share": 50, "cations": 12}, "added_cations_1e14_per_cm2": {"Sc": 10.88}, "method": "Learned potentials made this structure. NEP89 quenched the two films, and PET-MAD relaxed them, and then, with every mass set to 25 u, melted the middle of the stack at 5000 K, held it at 3200 K for 4.5 ps, cooled it to 1400 K in 9 ps and then to 100 K, and relaxed it. r²SCAN at 500 eV (PAW, Γ point, dipole correction) then relaxed it for up to 12 steps, towards 0.12 eV/Å. Atoms tagged 0 stayed where the potentials put them, and those tagged 2 moved as one body. The undoped stacks' and crystalline oxides' values were calculated beforehand in the DFT code, with the same PAW files. A threshold shift is the vacuum step of a blank, which is the same stack with a layer of HfO₂, less this stack's. The blank's layer has as many cations as this one. What HSE06 adds to the blank is taken from a blank with eight. No cell was tested for whether bonds still join the silica to the hafnia.", "check_against_measurements": "At this dose the method failed its check. With La, Al and Y, mean shifts from the blank were 0.37 V off, where predicting no shift gives 0.29, though the three came out in the measured order. From the stack with no layer, which wasn't the check's zero, they were 0.20 V off. The measured values were interpolated or scaled from other doses, and the other elements and quantities are unchecked at this one. Measured with Sc alone, in other stacks: −0.05 V for a whole film of its oxide, with fixed charge taken out (Adachi et al., ECS Transactions 11(4), 157, 2007).", "limits": "There is no silicon channel, gate metal or fixed charge, and the layer was put at the interface by hand. The potentials have no explicit long-range electrostatics. PET-MAD's energies favour large dipoles more than r²SCAN's do, so it probably exaggerates differences between layers. The slab's free faces can set its gap. The melt's height is fixed by an assumed volume for each oxide, which the added thickness mostly repeats.", "note": "This is one small glass. Its step scatters from glass to glass by 0.6 to 1.2 V, depending on the layer, so only the mean of many is a prediction. A state's shares are as the DFT code divides it among the atoms, and another division would give other shares.", "zero_of_the_shifts": "The blank only adds HfO₂ to HfO₂, which should shift nothing, yet its vacuum step lies 0.41 ± 0.05 V from that of the stack with no layer, for an unknown cause. So the zero of these shifts is unsure by about that much, and those from the blank were mostly more negative than the measured ones. This layer's mean shift is negative from the blank and positive from the stack with no layer, so the calculation doesn't show which way it moves a threshold.", "threshold_shift_of_all_cells_V": {"mean": -0.152, "standard_error": 0.078, "cells": 127, "mean_from_the_stack_with_no_layer": 0.263}, "r2SCAN": {"vacuum_step_hafnia_less_silica_eV": -0.377, "slab_gap_eV": 3.736, "highest_filled_state_shares": {"O": 0.94, "Si": 0.0, "Hf": 0.05, "Sc": 0.0}, "lowest_empty_state_shares": {"O": 0.28, "Si": 0.0, "Hf": 0.14, "Sc": 0.58}, "threshold_shift_V": -0.653, "largest_force_left_eV_per_angstrom": 0.118, "dopants": {"Sc": {"effective_coordination_number": 5.07, "oxygen_bond_angstrom": 2.09, "share_of_its_oxygens_on_Si": 0.46, "share_of_its_oxygens_on_Hf": 0.54}}, "Si_O_Si_bridges": 39, "oxygens_on_one_Si": 18, "O_O_bonds": 0}, "structure_from_the_learned_potentials": {"cell_angstrom": [10.5, 10.5, 30.0], "elements": "O Si O Si O O Si Si O Si O Si O O O O Si O O O O Si Si O O O Si O O O O O Si O O O O Si O O O O Si O O Si Si Si O O O Si O O Si O O O O O O Si Si O O O O O Si Si Si Si O Hf O O Hf O O O Hf Hf O O O Hf O Hf O Hf O O Hf O O O O Hf O O O O O Hf Hf O O Hf Hf O O Hf Hf O Hf O O Hf O O O O O O O O Hf O Hf O Hf O O O O O O Hf O O O Hf Hf Hf Sc O Sc O O Sc Sc O O O O Sc O O Sc O Sc O O Sc Sc O Sc O O Sc Sc O O O", "tags": "001110000111110001010111100110010101011101101011111100110110000000000011112222222112121111212222121111112121222222222121111222211122121211112111111111111111111111111111111111", "positions_angstrom": [[10.264, 2.8, 5.516], [2.263, 7.018, 7.061], [5.058, 1.115, 13.0], [6.364, 0.38, 12.438], [3.53, 6.34, 10.992], [3.798, 2.827, 8.306], [10.419, 5.594, 7.556], [8.931, 3.667, 6.025], [3.517, 6.931, 6.058], [5.55, 8.285, 13.144], [4.028, 0.875, 10.119], [3.507, 2.437, 9.827], [7.863, 5.271, 12.61], [4.3, 8.72, 9.883], [2.628, 7.058, 8.641], [5.298, 7.05, 7.881], [6.586, 6.3, 8.474], [5.708, 0.079, 18.754], [7.691, 7.498, 8.539], [8.761, 6.776, 10.786], [1.378, 5.684, 6.877], [8.711, 2.088, 14.952], [5.444, 4.046, 16.991], [9.161, 2.37, 9.95], [0.649, 0.118, 11.224], [4.754, 1.205, 6.364], [3.985, 2.627, 6.701], [6.198, 10.202, 10.95], [1.936, 10.069, 13.951], [5.816, 10.239, 8.335], [1.142, 0.468, 6.146], [0.187, 2.556, 12.554], [9.658, 3.0, 8.586], [7.619, 1.254, 15.851], [2.437, 2.69, 6.153], [1.949, 2.424, 10.309], [10.167, 6.987, 8.333], [7.351, 6.241, 11.42], [4.081, 0.822, 15.913], [6.349, 7.334, 12.097], [7.506, 3.908, 5.239], [1.88, 8.528, 10.69], [5.099, 10.126, 9.801], [3.308, 9.922, 7.456], [2.571, 1.838, 12.75], [5.055, 7.336, 6.294], [0.67, 9.514, 10.058], [9.065, 7.54, 9.396], [6.533, 5.75, 10.044], [6.829, 5.567, 15.021], [9.651, 8.955, 9.919], [1.614, 2.842, 11.864], [1.452, 8.335, 6.552], [1.031, 9.946, 8.553], [3.131, 7.615, 10.064], [4.175, 3.664, 10.664], [5.306, 8.948, 6.07], [4.317, 4.648, 13.038], [9.513, 5.38, 15.014], [5.923, 6.235, 5.429], [10.247, 4.506, 8.738], [1.723, 9.815, 7.131], [6.281, 4.722, 6.0], [6.855, 5.044, 7.489], [4.933, 3.802, 6.072], [8.547, 2.899, 7.408], [9.44, 5.187, 6.335], [0.447, 2.175, 8.001], [0.943, 2.064, 6.432], [4.836, 10.209, 7.029], [3.552, 4.834, 11.636], [8.103, 4.956, 14.23], [2.454, 0.427, 18.727], [8.254, 9.714, 15.29], [0.668, 6.406, 24.698], [0.663, 8.847, 24.76], [9.417, 2.46, 24.337], [2.414, 6.455, 22.739], [4.163, 6.404, 24.696], [2.415, 1.207, 22.755], [2.414, 7.701, 24.328], [3.862, 4.091, 19.72], [1.18, 3.318, 17.468], [9.414, 9.18, 22.946], [2.587, 5.432, 18.828], [5.917, 2.459, 24.337], [4.109, 10.287, 20.978], [5.877, 0.988, 20.625], [9.423, 0.102, 18.944], [3.861, 9.228, 19.1], [5.911, 6.459, 22.738], [2.05, 3.124, 19.984], [0.667, 5.042, 23.221], [2.415, 3.925, 22.94], [7.666, 8.848, 24.761], [0.665, 3.604, 24.756], [7.691, 10.408, 21.011], [9.414, 7.703, 24.33], [5.875, 4.851, 19.347], [1.341, 0.394, 16.443], [7.79, 7.352, 17.69], [3.826, 8.475, 17.098], [4.248, 5.353, 21.186], [9.387, 6.546, 20.61], [4.165, 10.294, 23.237], [7.349, 2.322, 20.285], [9.418, 6.455, 22.742], [2.478, 6.78, 17.334], [7.666, 10.295, 23.24], [5.916, 3.93, 22.942], [7.666, 1.162, 24.714], [2.415, 2.457, 24.338], [0.665, 10.294, 23.238], [9.419, 3.925, 22.938], [7.668, 5.042, 23.219], [0.668, 1.16, 24.714], [4.163, 8.846, 24.758], [9.335, 1.245, 20.585], [4.166, 1.16, 24.713], [4.197, 8.951, 12.574], [9.704, 2.965, 19.609], [6.564, 9.44, 16.356], [0.467, 5.352, 20.97], [5.916, 9.184, 22.95], [7.668, 3.604, 24.752], [5.916, 1.211, 22.755], [5.914, 7.702, 24.328], [9.918, 8.097, 19.274], [8.124, 8.932, 18.939], [2.657, 5.726, 15.604], [4.165, 5.041, 23.221], [2.414, 9.18, 22.946], [7.758, 5.213, 21.07], [9.416, 1.206, 22.756], [0.643, 0.401, 21.04], [7.663, 6.407, 24.692], [9.394, 9.285, 16.88], [0.672, 4.43, 19.083], [7.622, 7.725, 20.465], [5.007, 7.767, 19.623], [4.164, 3.603, 24.754], [7.769, 3.972, 19.261], [0.686, 9.627, 18.148], [5.946, 6.408, 20.648], [9.578, 7.118, 16.555], [8.277, 7.776, 15.069], [9.432, 1.362, 11.552], [5.091, 3.543, 15.451], [10.113, 2.657, 15.502], [2.558, 1.965, 17.167], [0.933, 1.353, 14.478], [1.995, 4.415, 11.961], [5.104, 5.668, 16.89], [2.259, 2.753, 15.179], [2.066, 8.35, 19.021], [2.479, 1.293, 20.681], [7.674, 1.246, 12.333], [0.573, 5.822, 17.269], [4.549, 5.52, 14.8], [5.131, 7.522, 14.515], [4.068, 2.337, 14.226], [9.23, 5.368, 18.956], [1.196, 8.261, 16.575], [5.878, 0.722, 16.826], [0.843, 4.361, 15.776], [9.385, 0.689, 14.219], [2.727, 9.59, 15.722], [6.637, 9.555, 13.46], [4.427, 2.351, 20.582], [6.479, 7.263, 16.186], [2.766, 10.267, 12.224], [7.982, 3.31, 14.215], [4.289, 3.184, 17.831], [6.915, 3.507, 17.447]]}, "structure_after_r2SCAN": {"cell_angstrom": [10.5, 10.5, 30.0], "elements": "O Si O Si O O Si Si O Si O Si O O O O Si O O O O Si Si O O O Si O O O O O Si O O O O Si O O O O Si O O Si Si Si O O O Si O O Si O O O O O O Si Si O O O O O Si Si Si Si O Hf O O Hf O O O Hf Hf O O O Hf O Hf O Hf O O Hf O O O O Hf O O O O O Hf Hf O O Hf Hf O O Hf Hf O Hf O O Hf O O O O O O O O Hf O Hf O Hf O O O O O O Hf O O O Hf Hf Hf Sc O Sc O O Sc Sc O O O O Sc O O Sc O Sc O O Sc Sc O Sc O O Sc Sc O O O", "tags": "001110000111110001010111100110010101011101101011111100110110000000000011112222222112121111212222121111112121222222222121111222211122121211112111111111111111111111111111111111", "positions_angstrom": [[10.264, 2.8, 5.516], [2.263, 7.018, 7.061], [4.922, 1.206, 12.866], [6.294, 0.531, 12.384], [3.565, 6.407, 10.991], [3.798, 2.827, 8.306], [10.419, 5.594, 7.556], [8.931, 3.667, 6.025], [3.517, 6.931, 6.058], [5.551, 8.429, 13.061], [3.976, 0.896, 10.105], [3.478, 2.473, 9.821], [7.782, 5.395, 12.601], [4.296, 8.752, 9.851], [2.628, 7.058, 8.641], [5.298, 7.05, 7.881], [6.586, 6.3, 8.474], [5.6, 0.348, 18.588], [7.691, 7.498, 8.539], [8.771, 6.792, 10.764], [1.378, 5.684, 6.877], [8.721, 2.237, 14.832], [5.453, 4.219, 16.888], [9.158, 2.351, 9.936], [0.647, 0.176, 11.206], [4.754, 1.205, 6.364], [3.985, 2.627, 6.701], [6.197, 10.302, 10.913], [1.965, 10.229, 13.86], [5.816, 10.239, 8.335], [1.142, 0.468, 6.146], [0.114, 2.696, 12.448], [9.658, 3.0, 8.586], [7.64, 1.403, 15.731], [2.437, 2.69, 6.153], [1.909, 2.492, 10.24], [10.167, 6.987, 8.333], [7.332, 6.341, 11.389], [4.096, 1.007, 15.78], [6.377, 7.507, 12.007], [7.506, 3.908, 5.239], [1.86, 8.545, 10.665], [5.079, 10.162, 9.791], [3.308, 9.922, 7.456], [2.51, 2.0, 12.673], [5.055, 7.336, 6.294], [0.664, 9.548, 10.065], [9.071, 7.563, 9.382], [6.512, 5.787, 10.045], [6.821, 5.715, 15.034], [9.65, 8.978, 9.911], [1.539, 2.961, 11.77], [1.452, 8.335, 6.552], [1.031, 9.946, 8.553], [3.122, 7.659, 10.053], [4.152, 3.708, 10.634], [5.306, 8.948, 6.07], [4.245, 4.652, 13.006], [9.494, 5.54, 14.928], [5.923, 6.235, 5.429], [10.247, 4.506, 8.738], [1.723, 9.815, 7.131], [6.281, 4.722, 6.0], [6.855, 5.044, 7.489], [4.933, 3.802, 6.072], [8.547, 2.899, 7.408], [9.44, 5.187, 6.335], [0.447, 2.175, 8.001], [0.943, 2.064, 6.432], [4.836, 10.209, 7.029], [3.519, 4.886, 11.589], [8.066, 5.104, 14.205], [2.468, 0.572, 18.57], [8.25, 9.855, 15.194], [0.681, 6.592, 24.518], [0.676, 9.034, 24.58], [9.43, 2.646, 24.157], [2.426, 6.641, 22.559], [4.176, 6.591, 24.516], [2.427, 1.394, 22.575], [2.426, 7.887, 24.148], [3.881, 4.255, 19.583], [1.183, 3.488, 17.309], [9.427, 9.366, 22.766], [2.61, 5.586, 18.673], [5.929, 2.646, 24.157], [4.12, 10.452, 20.816], [5.876, 1.186, 20.464], [9.43, 0.274, 18.744], [3.906, 9.409, 18.943], [5.924, 6.645, 22.559], [2.07, 3.264, 19.776], [0.68, 5.229, 23.041], [2.427, 4.112, 22.76], [7.678, 9.034, 24.582], [0.678, 3.791, 24.576], [7.695, 10.578, 20.811], [9.427, 7.89, 24.15], [5.896, 5.029, 19.171], [1.357, 0.572, 16.306], [7.821, 7.468, 17.548], [3.918, 8.616, 16.933], [4.268, 5.557, 21.005], [9.411, 6.722, 20.441], [4.178, 10.48, 23.058], [7.363, 2.496, 20.117], [9.43, 6.642, 22.563], [2.529, 6.935, 17.188], [7.679, 10.482, 23.06], [5.929, 4.116, 22.762], [7.679, 1.349, 24.534], [2.428, 2.644, 24.158], [0.678, 10.481, 23.058], [9.431, 4.112, 22.758], [7.681, 5.228, 23.039], [0.681, 1.347, 24.534], [4.176, 9.032, 24.578], [9.335, 1.403, 20.399], [4.179, 1.346, 24.533], [4.194, 9.062, 12.484], [9.718, 3.136, 19.448], [6.637, 9.625, 16.385], [0.49, 5.525, 20.8], [5.929, 9.37, 22.77], [7.681, 3.791, 24.572], [5.928, 1.398, 22.575], [5.927, 7.888, 24.148], [9.956, 8.278, 19.12], [8.155, 9.097, 18.76], [2.657, 5.876, 15.44], [4.177, 5.228, 23.041], [2.427, 9.367, 22.767], [7.775, 5.386, 20.887], [9.428, 1.393, 22.577], [0.644, 0.561, 20.852], [7.676, 6.594, 24.512], [9.447, 9.386, 16.715], [0.692, 4.606, 18.924], [7.664, 7.892, 20.282], [5.106, 7.97, 19.412], [4.177, 3.789, 24.574], [7.807, 4.144, 19.104], [0.715, 9.761, 18.001], [5.973, 6.581, 20.47], [9.55, 7.225, 16.393], [8.215, 7.936, 14.931], [9.385, 1.398, 11.585], [5.098, 3.705, 15.356], [10.121, 2.801, 15.379], [2.568, 2.134, 17.078], [0.947, 1.486, 14.415], [1.939, 4.532, 11.84], [5.027, 5.831, 16.795], [2.262, 2.925, 15.065], [2.125, 8.495, 18.846], [2.488, 1.454, 20.516], [7.575, 1.437, 12.308], [0.612, 6.007, 17.112], [4.543, 5.665, 14.699], [5.142, 7.65, 14.417], [4.042, 2.533, 14.121], [9.26, 5.548, 18.779], [1.285, 8.447, 16.419], [5.882, 0.957, 16.699], [0.872, 4.53, 15.635], [9.382, 0.837, 14.07], [2.766, 9.742, 15.607], [6.588, 9.727, 13.424], [4.425, 2.539, 20.481], [6.412, 7.452, 16.148], [2.818, 10.452, 12.16], [7.962, 3.468, 14.157], [4.316, 3.325, 17.716], [6.928, 3.66, 17.307]]}, "run_times": ["melt and quench of 2 cells with the learned potential PET-MAD, 64 runs (174 atoms): 2,165 to 7,647 s each on 4 vCPUs (AMD EPYC, Intel Xeon).", "r²SCAN relaxation, 128 runs (174 atoms): 92 to 1,336 s each on 16 vCPUs (AMD EPYC, Intel Xeon).", "HSE06 single point, 4 runs (174 atoms): 486 to 856 s each on 16 vCPUs (AMD EPYC, Intel Xeon)."]}